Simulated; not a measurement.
{"formula": "La3Pd4Zn4", "space_group": "C2/m", "property": "electric field gradients and quadrupole couplings", "method": {"name": "r²SCAN", "program": "our DFT code", "known_error": "In our tests on 74 crystals, 83 quadrupole couplings of various elements lay typically 10% from the measured ones, and within 25% four times in five, though small ones can be far off."}, "notes": ["The gradients are for atoms at rest. Vzz is the tensor's principal value of largest size. A coupling is the size of eQVzz/h, for the isotope's tabulated quadrupole moment Q (Stone, IAEA, INDC(NDS)-0833, 2021). A site's number counts its element's sites in the structure's order."], "caution": "Some of these results are doubtful; see the notes after them.", "structure": {"cell": {"a": 26.993, "b": 4.028, "c": 4.334, "beta": 96.97}, "sites": [["La", "2a", 0, 0, 0], ["La", "4i", 0.1475, 0, 0.6685], ["Pd", "4i", 0.306, 0, 0.7903], ["Pd", "4i", 0.4494, 0, 0.4138], ["Zn", "4i", 0.2516, 0, 0.2492], ["Zn", "4i", 0.4014, 0, 0.8762]], "relaxed_in": "r²SCAN", "starting_structure": "a calculated one from the Alexandria database"}, "values": {"sites": {"La1": {"Vzz_1e21_V_per_m2": -0.77, "asymmetry": 0.94, "Vzz_axis": "at 46° to its shortest bond (to Pd)", "isotope": "139La", "quadrupole_coupling_size_MHz": 3.85, "highest_NQR_line_MHz": 0.748}, "La2": {"Vzz_1e21_V_per_m2": 2.3, "asymmetry": 0.55, "Vzz_axis": "along a", "isotope": "139La", "quadrupole_coupling_size_MHz": 11.4, "highest_NQR_line_MHz": 2.37}, "Pd1": {"Vzz_1e21_V_per_m2": -5.22, "asymmetry": 0.51, "isotope": "105Pd", "quadrupole_coupling_size_MHz": 83.3, "highest_NQR_line_MHz": 23.9}, "Pd2": {"Vzz_1e21_V_per_m2": -8.71, "asymmetry": 1.0, "isotope": "105Pd", "quadrupole_coupling_size_MHz": 139, "highest_NQR_line_MHz": 36.8}, "Zn1": {"Vzz_1e21_V_per_m2": -0.79, "asymmetry": 0.57, "isotope": "67Zn", "quadrupole_coupling_size_MHz": 2.32, "highest_NQR_line_MHz": 0.659}, "Zn2": {"Vzz_1e21_V_per_m2": 7.49, "asymmetry": 0.41, "isotope": "67Zn", "quadrupole_coupling_size_MHz": 22.1, "highest_NQR_line_MHz": 6.43}}}, "ground_state": {"method": "r²SCAN", "program": "our DFT code", "energy_above_hull_meV_per_atom": 39, "magnetic_order": "none"}, "notes_on_the_results": {"notes": ["At La1, a coarser mesh of k-points changes the gradient by 10%.", "The gradient at Pd1 and Pd2 is what is left of large parts that cancel. In our repeats of gradients over 0.3 × 10²¹ V/m² that passed our other checks, our DFT code's and VASP's sizes differed by over a quarter at 3 of 36 sites of Pd and 12 of 55 of Pt.", "At Pd1, Pd2, Zn1 and Zn2, a coarser mesh of k-points may change the gradient by up to a quarter, or by 0.04 × 10²¹ V/m² where it is small.", "Where the asymmetry is near 1, Vzz's sign and axis say little.", "The remaining notes are on the crystal's structure and ground state.", "The crystal lies 39 meV per atom above another structure of this formula, one from the Materials Project in space group Immm."]}, "run_times": {"this_property": ["Our DFT code, r²SCAN single point with electric field gradients, 2 runs (11 atoms): 19 s (400 k-points) and 48 s (880 k-points) on 16 vCPUs (Intel Xeon)."]}}